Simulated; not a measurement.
{"formula": "Na2Ag2US4", "space_group": "C2/m", "property": "orbital make-up of the electronic states", "method": {"name": "r²SCAN, with Löwdin's projections of the states", "program": "our DFT code", "known_error": "In our tests on 61 crystals, our DFT code and VASP agreed within 0.05 eV on a centre and 1 point on a share nine times in ten, but another choice of orbitals often changes a share by 10 to 60% of itself, and typically moves a centre by 0.1 eV, or by 0.3 for an early metal's d and 0.7 for a metal's p."}, "notes": ["Our DFT code projects the states on free atoms' orbitals, made orthogonal by Löwdin's method, and our own script averages over energy, so counts and shares are approximate.", "A shell's centre is the mean energy of the middle 80% of its filled states, over all its element's atoms, and its marks are the means around their 10% and 90% points. Its count includes its share of the bonds, so a formally empty shell has one too.", "Energies are from the valence-band top, and states are counted down to −12 eV, or −17 for U 6d and S 3p. A shell may have gaps between its marks, so its centre is a mean and needn't be a level. Weight in a distant band can pull a mark far out, and the centre too.", "In reality the 5f states of U are much changed by spin–orbit coupling and by correlation, which are left out, so their figures are only a rough guide.", "The shares of the highest filled and the lowest empty state are means over any states that are degenerate with them. Those within 0.3 eV can differ, since a flatter band nearby can outweigh that state.", "The rest of the states lies in shells that aren't named, such as most elements' outer s, or in no orbital, as between the atoms. Most metals' empty p shells aren't projected on, so their neighbours' counts and shares take in part of that weight.", "The d shell of U is wide enough to take in part of the neighbours' states, so its weight in the filled states can be too high.", "The remaining notes are on the crystal's structure and ground state.", "A partly filled 5f shell has several states in r²SCAN, and a calculation can end in one that is up to 0.1 eV per atom above the lowest, with another gap and another ranking of the magnetic orders.", "The ground state's moments on uranium are the spins alone, without the orbital moments that spin–orbit coupling brings. The real moments on uranium, and their order, may be quite different, or they may vanish.", "r²SCAN puts the filled 5f levels of uranium too high and the empty ones too low, so the real gap may be much wider than r²SCAN's.", "With spin–orbit coupling a gap in r²SCAN is usually too narrow, so it needn't be nearer the real one than the gap without.", "r²SCAN can choose the wrong magnetic order, or give one to a crystal that really has none."], "caution": "The crystal's structure or ground state is in some doubt; see the notes after the results.", "values": {"filled_shells": {"Ag 4d": {"electrons_per_atom": 9.8, "centre_eV": -4.52, "lower_mark_eV": -5.6, "upper_mark_eV": -2.4}, "U 6d": {"electrons_per_atom": 2.4, "centre_eV": null, "lower_mark_eV": null, "upper_mark_eV": -2.4}, "U 5f": {"electrons_per_atom": 2.9, "centre_eV": -1.0, "lower_mark_eV": -2.8, "upper_mark_eV": -0.2}, "S 3p": {"electrons_per_atom": 4.8, "centre_eV": -3.24, "lower_mark_eV": -5.3, "upper_mark_eV": -1.6}}, "shares_within_0.3_eV_of_the_valence_band_top_percent": {"U 5f": 82, "S 3p": 12, "U 6d": 3, "Ag 4d": 1, "the rest": 2}, "shares_within_0.3_eV_of_the_conduction_band_bottom_percent": {"U 5f": 84, "S 3p": 10, "Ag 4d": 1, "U 6d": 1, "the rest": 5}, "shares_of_the_highest_filled_state_percent": {"U 5f": 80, "S 3p": 18, "Ag 4d": 2, "the rest": 1}, "shares_of_the_lowest_empty_state_percent": {"U 5f": 84, "S 3p": 6, "Ag 4d": 1, "the rest": 9}, "other_spins_edge_below_the_valence_band_top_eV": 1.02, "other_spins_edge_above_the_conduction_band_bottom_eV": 0.61, "top_and_bottom_have_opposite_spins": false}, "structure": {"cell": {"a": 14.998, "b": 4.048, "c": 7.588, "beta": 118.95}, "sites": [["Na", "4i", 0.1519, 0, 0.5465], ["Ag", "4i", 0.3256, 0, 0.0454], ["U", "2a", 0, 0, 0], ["S", "4i", 0.2078, 0, 0.2094], ["S", "4i", 0.486, 0, 0.7418]], "relaxed_in": "r²SCAN", "starting_structure": "a calculated one from the Alexandria database"}, "ground_state": {"method": "r²SCAN", "program": "our DFT code", "energy_above_hull_meV_per_atom": 42, "magnetic_order": "ferromagnetic", "kind_of_order_is_decided_in_this_method": false}, "notes_on_the_results": {"notes": ["Part of U 6d lies far down, among the s bands, which pull its lower mark down to −13.2 eV, and can pull its centre too, which comes out at −5.16 eV, so neither is given as a value.", "The remaining notes are on the crystal's structure and ground state.", "The magnetic order is undecided, since the lowest states are too close to rank with confidence.", "The magnetic order is in doubt, since the runs that ranked the orders may have filled the orbitals differently."]}, "run_times": {"this_property": ["Our DFT code, r²SCAN single point with density of states (9 atoms, 320 k-points, 1,764-point k-mesh for the density of states, spin-polarised): 2.4 min on 16 vCPUs (Intel Xeon)."]}}